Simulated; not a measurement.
{"material": "amorphous Ge₂₆Se₃₈Te₃₆", "nominal_atomic_percent": {"Ge": 26.0, "Se": 38.0, "Te": 36.0}, "how_its_cells_were_made": "A learned potential (a NEP) cooled 6 melts of about 100 atoms (starting temperature 1200 K) at 0.7 K/ps, under 0.3 GPa, and another, PET-MAD, annealed them. VASP, in r²SCAN+rVV10 without spin, then relaxed each glass's atoms and volume at 0 K. The melts were cooled under a load, which was chosen to bring six trial glasses near their measured densities. So fast a quench leaves more disorder than a real glass has, and the composition may really crystallise or unmix.", "cell": "Number 4 of 6. One cell's values scatter about the glass's.", "atoms_in_the_cell": {"Ge": 26, "Se": 38, "Te": 36}, "structure": {"method": "A learned potential's quench, last relaxed in r²SCAN+rVV10 by our DFT code.", "cubic_cell_side_angstrom": 14.824, "positions_angstrom": {"Ge": [[10.63, 9.27, 4.87], [5.59, 14.32, 1.55], [8.75, 9.58, 11.8], [1.05, 0.39, 10.75], [12.57, 4.3, 2.2], [7.95, 0.81, 8.19], [6.67, 4.98, 0.21], [3.27, 10.08, 8.4], [6.28, 4.37, 12.58], [8.14, 13.65, 5.45], [0.5, 5.11, 4.52], [7.58, 12.65, 13.47], [3.49, 2.21, 10.53], [8.24, 12.36, 9.78], [14.34, 5.03, 14.55], [0.46, 12.7, 1.02], [3.06, 5.65, 12.51], [12.1, 8.88, 11.4], [2.67, 14.67, 3.0], [5.55, 12.47, 7.26], [9.43, 14.07, 1.75], [10.2, 6.65, 13.67], [14.53, 6.39, 11.27], [9.46, 2.87, 0.49], [3.3, 2.77, 5.06], [12.15, 11.72, 2.62]], "Se": [[1.81, 8.47, 7.43], [6.97, 11.45, 5.68], [10.34, 3.63, 2.56], [11.97, 7.36, 5.04], [1.11, 10.89, 2.37], [9.38, 13.68, 8.13], [13.15, 4.18, 4.48], [14.01, 2.97, 0.87], [1.95, 6.24, 10.5], [9.85, 4.12, 13.35], [3.3, 11.94, 6.88], [10.63, 9.86, 2.56], [0.78, 4.78, 6.87], [5.19, 6.58, 12.13], [0.4, 14.66, 2.38], [13.14, 10.36, 9.83], [4.03, 1.29, 1.67], [10.21, 0.64, 14.8], [13.98, 8.19, 12.72], [10.97, 13.64, 3.53], [3.02, 4.09, 7.01], [7.21, 2.85, 1.18], [13.33, 6.4, 9.24], [8.42, 7.22, 11.86], [5.97, 14.32, 14.0], [1.23, 2.59, 9.86], [10.74, 10.01, 13.02], [13.85, 4.39, 12.35], [8.9, 13.6, 11.72], [12.86, 6.37, 1.05], [6.75, 10.52, 12.72], [5.44, 9.19, 8.79], [3.38, 14.65, 10.7], [1.97, 3.66, 3.32], [2.61, 0.49, 5.31], [9.11, 10.18, 9.51], [5.87, 12.37, 9.62], [7.51, 0.03, 2.96]], "Te": [[0.26, 0.6, 13.21], [4.33, 8.44, 1.01], [5.98, 5.71, 4.11], [2.99, 7.75, 5.23], [7.24, 1.79, 10.53], [3.93, 10.96, 14.48], [6.75, 8.65, 2.27], [7.48, 5.83, 8.19], [4.57, 5.39, 1.77], [8.8, 11.78, 0.72], [9.72, 6.04, 6.21], [1.95, 13.18, 13.79], [14.08, 11.27, 4.3], [3.26, 9.3, 12.3], [11.61, 11.27, 6.27], [8.49, 6.71, 1.2], [12.85, 12.27, 0.21], [5.46, 3.42, 9.22], [4.13, 12.49, 2.72], [10.73, 2.79, 9.88], [12.19, 1.29, 11.73], [3.73, 3.16, 13.08], [8.41, 8.46, 5.94], [1.7, 6.48, 14.61], [12.71, 9.07, 7.65], [11.6, 1.19, 6.3], [2.02, 10.95, 10.53], [12.68, 3.11, 7.99], [12.29, 13.53, 10.77], [0.73, 7.53, 3.64], [9.11, 2.3, 6.31], [5.87, 3.03, 4.74], [5.91, 0.16, 6.6], [10.92, 6.74, 10.4], [4.92, 6.85, 7.78], [14.48, 13.76, 9.11]]}}, "density": {"method": "The volume that VASP's r²SCAN+rVV10 gave after the learned potential's quench.", "known_error": "It was about 4% under the measured density in 32 chalcogenide glasses and films.", "g_per_cm3": 4.83}, "thermal_conductivity": {"method": "Calculated by the harmonic theory of Allen and Feldman, in r²SCAN+rVV10 without spin, by our plane-wave PAW DFT code. That relaxed the cell's atoms again at its volume, to 0.003 eV/Å, and found its force constants by perturbation theory, at 300 eV and Γ. They were interpolated to 4×4×4 wavevectors, with the long-ranged forces of the Born charges. A mode's diffusivity sums its couplings to the others by the heat flux, and we gave that sum's delta function a Gaussian's standard deviation of 0.33 meV, which is four spacings of the lower half of the modes. The modes have Bose–Einstein statistics, and the structure is frozen at every temperature. Anharmonicity, the long free paths of sound waves, any electrons' heat and a film's interfaces are left out.", "known_error": "It usually reads low, and it failed its check on changes. For about 35 chalcogenide glasses and films at room temperature, it gave a median of about 0.75 of the measured value, and 0.6 to 1.15 for eight in ten. Most bulk selenides read about 0.7, as did Ge₂Sb₂Te₅, the best-measured film, while one laboratory's films and two Te-rich glasses mostly read high. It followed the changes among bulk Ge–Ga–Se glasses, but among like tellurides it did worse than assuming none. Other temperatures are unchecked, and many such glasses soften or crystallise below 600 K.", "at_300_k_w_per_m_k": 0.134, "along_x_y_and_z_at_300_k_w_per_m_k": [0.149, 0.134, 0.118], "by_temperature_w_per_m_k": {"100 K": 0.122, "150 K": 0.129, "200 K": 0.131, "250 K": 0.133, "300 K": 0.134, "400 K": 0.134, "500 K": 0.135, "600 K": 0.135}}, "dielectric_response": {"method": "Perturbation theory in r²SCAN+rVV10 by our DFT code, on one shifted k-point, with the ions' part from the harmonic modes at Γ. One soft mode can dominate that part in a cell.", "known_error": "These weren't checked against measurements, and defect levels in a quenched cell's gap can inflate them. In 99 chalcogenide cells the electronic constant was a median 6% above that of a method in VASP, and the static one 9%. In this cell, the program warned that the k-points may be too few for this response.", "electronic_dielectric_constant": 10.2, "static_dielectric_constant": 19.7, "mean_born_charges_e": {"Ge": 2.35, "Se": -1.55, "Te": -0.06}}, "run_times": ["r²SCAN+rVV10 relaxation, perturbation theory with a field and Allen–Feldman sums in our DFT code (100 atoms): 2,606 s on 16 vCPUs (AMD EPYC)."]}